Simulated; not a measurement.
{"formula": "SrMg2Sb2", "space_group": "P-3m1", "property": "point defect", "of": {"defect": "Li on Sr's site"}, "method": {"name": "r²SCAN+rVV10 supercell at one k-point, searched from several starting structures in PBEsol, corrected for its size, and set against HSE06's band edges", "program": "VASP 6.6.1, with our DFT code for the band edges and the permittivity, and pydefect 0.10.1 for the correction", "known_error": "Twenty-four acceptors' levels were 0.26 eV from measured ones on average, and mostly too deep; formation energies were 0.5 eV off for Schottky and Frenkel pairs, nearly all in halides, and a like calculation of neutral oxygen vacancies was 0.8 eV off."}, "notes": ["Charges from +1 to −1 were calculated, in a supercell of 50 atoms whose images lie 11.3 Å apart. There, at one mean-value k-point, away from Γ, VASP relaxed eight defect structures with PBEsol, and then, with r²SCAN+rVV10, the best at each charge that the defect held. A relaxation stops, often at its first step in the second functional, once it is predicted to gain under 4 meV more in the first or 8 meV in the second, and that gain is counted. One that runs out of steps may have up to 50 meV left. The size correction (after Kumagai and Oba) uses a static permittivity of 13.2 to 14.6 by axis.", "Only the nearest neighbours are listed, so longer bonds may be left out.", "The remaining notes are on the crystal's structure and ground state.", "The gap in r²SCAN+rVV10 is typically 20 to 30% too narrow, by our tests.", "With spin–orbit coupling a gap in r²SCAN+rVV10 is usually too narrow, so it needn't be nearer the real one than the gap without."], "values": {"host_band_gap_eV": 1.5, "stable_charges": [0, -1], "transition_levels": [{"charges": "0/-1", "above_valence_band_eV": 0.04, "below_conduction_band_eV": 1.47, "kind": "shallow acceptor"}], "formation_energy_with_fermi_level_at_valence_band_top_eV": {"0": 1.04, "-1": 1.08}, "formation_energy_with_fermi_level_in_mid_gap_eV": 0.33, "growth_for_these_energies": {"favours_the_defect": "most", "chemical_potentials_from_elements_at_0_K_eV": {"Li": -1.23, "Sr": -3.02}, "in_equilibrium_with": ["elemental Sb", "solid Mg₃Sb₂ from the Materials Project", "solid LiMgSb from the Materials Project"]}}, "structure": {"cell": {"a": 4.708, "c": 7.821}, "sites": [["Sr", "1a", 0, 0, 0], ["Mg", "2d", "1/3", "2/3", 0.3723], ["Sb", "2d", "1/3", "2/3", 0.7429]], "relaxed_in": "r²SCAN+rVV10", "starting_structure": "a measured one from the Crystallography Open Database"}, "ground_state": {"method": "r²SCAN+rVV10", "program": "our DFT code", "energy_above_hull_meV_per_atom": 0, "magnetic_order": "none"}, "notes_on_the_results": {"notes": ["Aligned by the mean electrostatic potential, HSE06's valence-band top lies 0.18 eV below r²SCAN+rVV10's, and its conduction-band bottom 0.04 eV above r²SCAN+rVV10's, whose gap is 1.28 eV with the supercell's settings. These values leave out spin–orbit coupling, which narrows the ground state's gap by 0.21 eV. Unless it is said below, a deep level stays put while those edges move, so its depth changes by that edge's shift.", "The level (0/−1) is shallow: no deeper state of its hole was found by a search that began in PBEsol, and a hydrogen-like model with a calculated band mass of 0.47 free-electron masses binds it by roughly 0.035 eV.", "At a charge of −1, it has 6 Sb at 3.31 to 3.36 Å and 6 Mg at 3.92 to 3.96 Å, where Sr had 6 Sb at 3.38 Å and 6 Mg at 3.98 Å.", "With the Fermi level less than 0.42 eV below the conduction-band bottom its energy is below zero, so it would form until it had pushed the Fermi level back."]}, "run_times": {"this_property": ["Our DFT code, r²SCAN single point, 2 runs (5 atoms): 5 s (75 k-points) and 7 s (288 k-points) on 4 vCPUs (AMD EPYC).", "Our DFT code, r²SCAN single point with band energies, 2 runs (5 atoms, 75 k-points): 6 s (bands at 22 k-points) and 9 s (bands at 68 k-points) on 4 vCPUs (AMD EPYC).", "Our DFT code, HSE06 single point with band energies (5 atoms, 144 k-points, bands at 1 k-point): 16 s on 16 vCPUs (AMD EPYC).", "Our DFT code, r²SCAN single point with band energies (5 atoms, 144 k-points, bands at 4 k-points): 3 s on 4 vCPUs (AMD EPYC).", "Our DFT code, r²SCAN DFPT Γ-point phonons, permittivity and Born charges with their ground state (5 atoms, 144 k-points, 405-point k-mesh for the density and further k-points of its own for the field's response): 48 s on 16 vCPUs (Intel Xeon).", "pydefect, finite-size charge corrections, 7 runs: 2 to 3 s each on 4 vCPUs (AMD EPYC), summing to 15 s.", "Its runs, timed or not, include those on the perfect crystal, and any on an element, but not those behind its hull of competing phases."]}}